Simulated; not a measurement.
{"series": "The residual resistivity of TaN (WC type) with Al on sites of Ta", "what_changes": "their number", "about": "These values are gathered from the members' own records, and the series may have further members that aren't given here. A pair of members is compared in the methods that have both. The methods disagree on it if two put it in opposite orders, each by more than any stated margin, and it's otherwise too close to tell if one is within that margin. Signs are counted likewise. A percentage is null where the mean size is within the margin. Agreement between methods doesn't show that they're right.", "quantities": [{"quantity": "the residual resistivity, in µΩ·cm", "methods_and_checks": ["The Kubo–Greenwood formula on plane-wave DFT in VASP, with our own extrapolation from an added scattering rate η to none, in three random supercells of about 200 sites, with their atoms at rest after relaxations by a learned potential and then PBEsol. The cells' scatter leaves a value unsure by several per cent or more, in all the methods alike, so close members' order is unsure. We didn't calculate whether a crystal would hold so much disorder. We compared about 680 of our results with about 3 defects for each 100 sites, in PBEsol, with the dilute limit by another method and program, which they needn't match exactly. In hosts with ample carriers, about 530 defects with no spin gave a median of 0.99 times that limit, with four fifths between 0.78 and 1.22 times, and all between 0.3 and 2.5. Another 70 weak scatterers, whose limit is under 5 µΩ·cm, gave 0.8 to 2.3 times, and 34 that were run with spin 0.2 to 1.9. In semimetals and other hosts with few carriers, 46 gave 0.1 to 3.3 times. That leaves out the cases that we call unresolved and ten whose guests lay in another place, and no larger amount was compared. The functionals share these errors, so their spread is no bound on them. This method narrowly passed its lab check on crystals. r²SCAN (or PBEsol, for three with moments) was off by a factor of 1.32 on average, where our limit for passing is 1.35, against the measured residual resistivities of 21 crystals with 2 to 26% of vacancies or solutes. It gave 0.6 to 1.3 times the measured value, but 3.5 times for one nitride whose perfect crystal is unstable. It put in the right order all ten pairs that differ only in amount, and whose measured values differ by over 20%. None had interstitials or exchanged atoms, and none was of NiAl, TiN, Ru, Mo, Rh or Ir."], "members": [{"member": "2.9 for each 100 of all its sites, which is 6% of its Ta sites", "note": "In r²SCAN, PBEsol and LDA the cells differ so much that the value is over 15% unsure. The perfect crystal should give zero, but gives 270 µΩ·cm in r²SCAN, 180 µΩ·cm in PBEsol and 180 µΩ·cm in LDA, as the fit can take low transitions between a crystal's own bands for scattering. So the method may not resolve this value, which could be much too high. The perfect crystal has few or slow carriers, which so few k-points sample poorly, so with few or weak defects the value may be off severalfold.", "r²SCAN": 442.0, "PBEsol": 404.0, "LDA": 401.0}, {"member": "5.9 for each 100 of all its sites, which is 12% of its Ta sites", "note": "The perfect crystal should give zero, but gives 270 µΩ·cm in r²SCAN, 180 µΩ·cm in PBEsol and 180 µΩ·cm in LDA, as the fit can take low transitions between a crystal's own bands for scattering. So the method may not resolve this value, which could be much too high. The perfect crystal has few or slow carriers, which so few k-points sample poorly, so with few or weak defects the value may be off severalfold.", "r²SCAN": 440.0, "PBEsol": 408.0, "LDA": 407.0}, {"member": "11.8 for each 100 of all its sites, which is 24% of its Ta sites", "note": "Above about 300 µΩ·cm, localisation and the functionals' too small gaps matter, so the true value may be far higher. The perfect crystal should give zero, but gives 270 µΩ·cm in r²SCAN, 180 µΩ·cm in PBEsol and 180 µΩ·cm in LDA, as the fit can take low transitions between a crystal's own bands for scattering. But these cells' spectrum in PBEsol is flat on average up to 0.3 eV, and each method's value is within 10% of what its lowest 0.05 eV gives with no fit, so the fit probably doesn't err so here. The perfect crystal has few or slow carriers, which so few k-points sample poorly, so with few or weak defects the value may be off severalfold.", "r²SCAN": 447.0, "PBEsol": 397.0, "LDA": 394.0}], "agreement": {"margin": 2.0, "all methods": {"on_each_member's_sign": {"agree": 3, "disagree": 0}, "on_each_pair's_order": {"agree": 0, "disagree": 2, "too_close_to_tell": 1}}, "PBEsol against r²SCAN": {"on_each_member's_sign": {"agree": 3, "disagree": 0}, "on_each_pair's_order": {"agree": 0, "disagree": 2, "too_close_to_tell": 1}, "mean_difference": -40.0, "mean_absolute_difference_as_percent_of_the_mean_size": 9.0, "mean_absolute_difference_in_changes_between_members_as_percent_of_their_mean_size": 257.1}, "LDA against r²SCAN": {"on_each_member's_sign": {"agree": 3, "disagree": 0}, "on_each_pair's_order": {"agree": 0, "disagree": 2, "too_close_to_tell": 1}, "mean_difference": -42.3, "mean_absolute_difference_as_percent_of_the_mean_size": 9.6, "mean_absolute_difference_in_changes_between_members_as_percent_of_their_mean_size": 285.7}}}]}